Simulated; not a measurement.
{"formula": "FeNb2S6", "space_group": "C2/m", "property": "one free layer's structure and bands, and the energy to peel it off the crystal", "method": {"name": "r²SCAN+rVV10", "program": "dft", "known_error": "Layers with moments or a Hubbard U are all but untested against measurement, and in our tests of r²SCAN+rVV10 on others its exfoliation energies lay within the wide scatter of measurements for three crystals and 35% under the one measurement for a fourth, and of gapless layers only graphene has been compared, whose work function it put 0.3 eV too low."}, "notes": ["The layer's values leave out spin–orbit coupling.", "The free layer keeps the order of spins that it has within the crystal, and no other was tried.", "r²SCAN can give a metal moments that the real one lacks, so the layer's may be false, and so may the bands that it has with them.", "The shortest contact between the crystal's layers is S–S.", "The layer was relaxed with about 14 Å of vacuum between its images, keeping its symmetry, and wasn't tested for distortions or unstable vibrations. Its cell is converged to about 0.3% by its stress, with any steps made between relaxations in fixed cells.", "The space group and the ground state are the bulk crystal's, as are the sizes of the errors in the later notes, though their warnings about the method hold for the layer too.", "The remaining notes are on the crystal's structure and ground state.", "Without a U, r²SCAN+rVV10 can turn an insulating sulfide or selenide with moments into a metal, as r²SCAN did GaV₄S₈ in our tests, though most such metals had no gap in HSE06 either.", "r²SCAN+rVV10 can give a metal moments that are too large, or that the real one lacks, and can choose the wrong order."], "caution": "Some of these results are doubtful; see the notes after them.", "structure": {"free_layer": {"layer_group_in_its_standard_setting": "c2/m11", "cell": {"a": 3.295, "b": 17.586, "gamma": 90.0}, "columns": ["element", "x", "y", "height_Å", "moment_within_its_sphere_μB"], "atoms": [["Fe", 0.0, 0.0, 0.0, 2.47], ["Fe", 0.5, 0.5, 0.0, -2.47], ["Nb", 0.0, 0.3535, -0.409, 0.02], ["Nb", 0.5, 0.8535, -0.409, -0.02], ["Nb", 0.0, 0.6465, 0.409, 0.02], ["Nb", 0.5, 0.1465, 0.409, -0.02], ["S", 0.0, 0.9244, -1.805, 0.0], ["S", 0.5, 0.4244, -1.805, 0.0], ["S", 0.0, 0.1034, -1.313, 0.0], ["S", 0.5, 0.6034, -1.313, 0.0], ["S", 0.0, 0.7594, -1.277, 0.0], ["S", 0.5, 0.2594, -1.277, 0.0], ["S", 0.0, 0.2406, 1.277, 0.0], ["S", 0.5, 0.7406, 1.277, 0.0], ["S", 0.0, 0.8966, 1.313, 0.0], ["S", 0.5, 0.3966, 1.313, 0.0], ["S", 0.0, 0.0756, 1.805, 0.0], ["S", 0.5, 0.5756, 1.805, 0.0]], "relaxed_in": "r²SCAN+rVV10"}, "bulk_crystal": {"cell": {"a": 12.053, "b": 3.296, "c": 9.877, "beta": 118.19}, "sites": [["Fe", "2a", 0, 0, 0], ["Nb", "4i", 0.3235, 0, 0.7135], ["S", "4i", 0.004, 0, 0.23], ["S", "4i", 0.2107, 0, 0.121], ["S", "4i", 0.3366, 0, 0.458]], "relaxed_in": "r²SCAN+rVV10", "starting_structure": "a calculated one from the Alexandria database"}}, "values": {"exfoliation_energy_meV_per_Å2": 21.9, "exfoliation_energy_meV_per_atom": 71, "layer_band_gap_eV": 0.0, "layer_states_at_fermi_level_per_eV_per_atom": 0.18, "layer_band_overlap_eV": 0.61, "layer_work_function_eV": 5.6, "layer_magnetic_order": "antiferromagnetic", "layer_thickness_between_outermost_nuclei_Å": 3.61, "layer_strain_when_freed_percent": {"least": -0.2, "greatest": 0.0}, "layer_spacing_in_the_crystal_Å": 5.95, "shortest_contact_between_layers_Å": 3.38}, "ground_state": {"method": "r²SCAN+rVV10", "program": "dft", "energy_above_hull_meV_per_atom": 75, "magnetic_order": "antiferromagnetic", "kind_of_order_is_decided_in_this_method": false}, "notes_on_the_results": {"notes": ["The layer's bands overlap only slightly, and the method makes gaps too narrow, so the real layer may have one.", "The cell given is the layer's magnetic one, with 2 times the area of its chemical cell.", "The remaining notes are on the crystal's structure and ground state.", "The magnetic order is undecided, since the lowest states are too close to rank with confidence."]}, "run_times": {"this_property": ["r²SCAN+rVV10 single point, 13 runs (18 atoms, spin-polarised): from 28 s (68 k-points, cell with vacuum) to 1.8 min (748 k-points) on 16 vCPUs, summing to 11 min.", "r²SCAN+rVV10 relaxation in a fixed cell, 4 runs (18 atoms, 68 k-points, spin-polarised, cell with vacuum): from 40 s (4 steps) to 56 s (5 steps) on 16 vCPUs (AMD EPYC), summing to 3.3 min.", "r²SCAN+rVV10 single point with band energies, 2 runs (18 atoms, 68 k-points, spin-polarised, cell with vacuum): 53 s (bands at 64 k-points) and 70 s (bands at 102 k-points) on 16 vCPUs (AMD EPYC).", "Together these used 4.4 vCPU-hours."]}}